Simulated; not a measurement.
{"formula": "TiNiSn", "space_group": "F-43m", "property": "the elastic constants, and the bulk, shear and Young's moduli", "method": {"name": "small strains, starting from the crystal as relaxed in RPBE", "program": "our DFT code", "run_in": "RPBE", "as_run": ["Our DFT code strained the relaxed crystal, in RPBE."], "in_general": "The cell is strained slightly along each independent direction, its atoms are relaxed, and the elastic constants are read from the stresses, in the ground state's own method and magnetic order. The moduli are Hill's means for a dense polycrystal at 0 K. They say how a perfect crystal gives at first, and nothing of when it yields or breaks. Our DFT code, VASP or ABINIT gives the forces and stresses, and our own scripts fit the constants to them. Outside our DFT code they also relax the atoms, and they correct VASP's stress for its cutoff."}, "notes": ["Our DFT code strained the relaxed crystal, in RPBE."], "structure": {"cell": {"a": 6}, "sites": [["Ti", "4a", 0, 0, 0], ["Ni", "4c", 0.25, 0.25, 0.25], ["Sn", "4b", 0.5, 0.5, 0.5]], "relaxed_in": "RPBE", "starting_structure": "a calculated one from the Materials Project"}, "values": {"bulk_modulus_in_GPa": 116, "shear_modulus_in_GPa": 65, "Young's_modulus_in_GPa": 164}, "notes_on_the_results": {"notes": ["Elastic constants in GPa (atoms relaxed under strains of about 1%): C₁₁ = 206, C₁₂ = 70.8, C₄₄ = 62.9.", "A polycrystal, by Hill's mean: bulk modulus 116 GPa, shear modulus 64.7 GPa, Young's modulus 164 GPa, Poisson's ratio 0.26."]}, "run_times": {"this_calculation": ["Our DFT code, RPBE relaxation in a fixed cell for the elastic constants, 2 runs (3 atoms, 17×17×17 k-mesh, 5 steps): 30 s each on 16 vCPUs (AMD EPYC)."]}}